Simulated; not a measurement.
{"formula": "Sb3AsS6", "space_group": "Pmc2_1", "property": "electric field gradients and quadrupole couplings", "method": {"name": "r²SCAN+rVV10", "program": "dft", "known_error": "In our tests on 74 crystals, 83 quadrupole couplings of various elements lay typically 10% from the measured ones, and within 25% four times in five, though small ones can be far off."}, "notes": ["The gradients are for atoms at rest. Vzz is the tensor's principal value of largest size. A coupling is the size of eQVzz/h, for the isotope's tabulated quadrupole moment Q (Stone, IAEA, INDC(NDS)-0833, 2021). A site's number counts its element's sites in the structure's order.", "Spin–orbit coupling is left out, which can move the gradients at and beside Sb. In our tests it moved some heavy elements' by next to nothing, and Bi's in Bi₂Se₃ by over half.", "The remaining notes are on the crystal's structure and ground state.", "Without spin–orbit coupling, a narrow gap in r²SCAN+rVV10 of a compound of Sb, Te, Hg or Tl can be too wide as well as too narrow."], "caution": "Some of these results are doubtful; see the notes after them.", "structure": {"cell": {"a": 3.766, "b": 11.061, "c": 11.528}, "sites": [["Sb", "2a", 0, 0.0827, 0], ["Sb", "2a", 0, 0.2861, 0.3198], ["Sb", "2b", 0.5, 0.2232, 0.6129], ["As", "2b", 0.5, 0.4296, 0.9162], ["S", "2a", 0, 0.0628, 0.6706], ["S", "2a", 0, 0.3148, 0.8452], ["S", "2a", 0, 0.3834, 0.512], ["S", "2b", 0.5, 0.1324, 0.4167], ["S", "2b", 0.5, 0.1965, 0.0947], ["S", "2b", 0.5, 0.4495, 0.257]], "relaxed_in": "r²SCAN+rVV10", "starting_structure": "a calculated one from the Materials Project"}, "values": {"sites": {"Sb1": {"Vzz_1e21_V_per_m2": -18.6, "asymmetry": 0.39, "isotope": "121Sb", "quadrupole_coupling_size_MHz": 244, "highest_NQR_line_MHz": 71.0}, "Sb2": {"Vzz_1e21_V_per_m2": -21.1, "asymmetry": 0.07, "isotope": "121Sb", "quadrupole_coupling_size_MHz": 277, "highest_NQR_line_MHz": 83.1}, "Sb3": {"Vzz_1e21_V_per_m2": -18.6, "asymmetry": 0.08, "isotope": "121Sb", "quadrupole_coupling_size_MHz": 244, "highest_NQR_line_MHz": 73.1}, "As": {"Vzz_1e21_V_per_m2": -14.3, "asymmetry": 0.02, "Vzz_axis": "at 32° to its shortest bond (to S)", "isotope": "75As", "quadrupole_coupling_size_MHz": 108, "highest_NQR_line_MHz": 53.9}, "S1": {"Vzz_1e21_V_per_m2": 5.31, "asymmetry": 0.73, "isotope": "33S", "quadrupole_coupling_size_MHz": 8.92, "highest_NQR_line_MHz": 4.84}, "S2": {"Vzz_1e21_V_per_m2": -16.2, "asymmetry": 0.63, "isotope": "33S", "quadrupole_coupling_size_MHz": 27.2, "highest_NQR_line_MHz": 14.5}, "S3": {"Vzz_1e21_V_per_m2": 7.1, "asymmetry": 0.83, "isotope": "33S", "quadrupole_coupling_size_MHz": 11.9, "highest_NQR_line_MHz": 6.61}, "S4": {"Vzz_1e21_V_per_m2": 6.67, "asymmetry": 0.59, "isotope": "33S", "quadrupole_coupling_size_MHz": 11.2, "highest_NQR_line_MHz": 5.91}, "S5": {"Vzz_1e21_V_per_m2": -15.6, "asymmetry": 0.34, "isotope": "33S", "quadrupole_coupling_size_MHz": 26.2, "highest_NQR_line_MHz": 13.4}, "S6": {"Vzz_1e21_V_per_m2": 9.92, "asymmetry": 0.04, "isotope": "33S", "quadrupole_coupling_size_MHz": 16.6, "highest_NQR_line_MHz": 8.32}}}, "ground_state": {"method": "r²SCAN+rVV10", "program": "dft", "energy_above_hull_meV_per_atom": 20, "magnetic_order": "none"}, "notes_on_the_results": {"notes": ["Among the atoms of As, Vzz lies along 2 different directions.", "By Löwdin's projections, As's p orbital along the axis of Vzz holds 0.98 electrons, and the two across it 0.82 each on average. These counts move charge from anions to cations, so they compare only between sites with like neighbours, and to about 0.03 electron. In our tests an imbalance of under 0.2 electron followed the gradient poorly.", "Where the asymmetry is near 1, Vzz's sign and axis say little."]}, "run_times": {"this_property": ["r²SCAN+rVV10 single point with electric field gradients (20 atoms, 90 k-points): 18 s on 16 vCPUs (AMD EPYC).", "r²SCAN+rVV10 single point (20 atoms, 90 k-points): 18 s on 16 vCPUs (AMD EPYC).", "Together these used 9.6 vCPU-minutes."]}}